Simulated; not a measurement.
{"formula": "LiTlPuCl5", "space_group": "C2/c", "property": "band gap", "method": {"name": "HSE06, without phonons or spin–orbit coupling", "program": "dft", "known_error": "We have no test on such magnets, and in our tests on four magnetic dioxides of actinides HSE06 missed the measured gap by 0.3 eV on average."}, "notes": ["The least direct gap is taken within one spin.", "Spin–orbit coupling, which is left out, splits a partly filled f shell, and may change this gap markedly.", "Coordinates of k are in the reciprocal axes of the conventional cell.", "The remaining notes are on the crystal's structure and ground state.", "A partly filled 5f shell has several states in r²SCAN, and a calculation can end in one that is up to 0.1 eV per atom above the lowest, with another gap and another ranking of the magnetic orders.", "r²SCAN puts the filled 5f levels of plutonium too high and the empty ones too low, so the real gap may be much wider than r²SCAN's, as it was by 1.5 to 2 eV in our tests of three dioxides.", "r²SCAN+rVV10 can choose the wrong magnetic order, or give one to a crystal that really has none."], "caution": "The crystal's structure or ground state is in some doubt; see the notes after the results.", "structure": {"cell": {"a": 8.543, "b": 12.005, "c": 9.749, "beta": 110.43}, "sites": [["Li", "4e", 0, 0.3134, 0.25], ["Tl", "4e", 0, 0.6355, 0.25], ["Pu", "4a", 0, 0, 0], ["Cl", "4e", 0, 0.8989, 0.25], ["Cl", "8f", 0.1212, 0.1996, 0.1193], ["Cl", "8f", 0.1824, 0.4272, 0.444]], "relaxed_in": "r²SCAN+rVV10", "starting_structure": "a calculated one from the Alexandria database"}, "values": {"band_gap_eV": 3.51, "gap_type": "indirect, but nearly direct", "valence_top_at": "Γ", "conduction_bottom_at": "zone-boundary point k = (0, 1, 0)", "least_direct_gap_eV": 3.53, "least_direct_gap_at": "Γ", "band_gap_with_spin_orbit_eV": null}, "ground_state": {"method": "r²SCAN+rVV10", "program": "dft", "energy_above_hull_meV_per_atom": 76, "band_gap_eV": 1.06, "band_gap_with_spin_orbit_eV": 0.94, "magnetic_order": "ferromagnetic", "kind_of_order_is_decided_in_this_method": false}, "notes_on_the_results": {"notes": ["Both edges belong to the majority spin.", "HSE06 with spin–orbit coupling isn't set up here for magnets. The change that the coupling makes in r²SCAN+rVV10 would leave a gap of 3.39 eV, but what it does to this partly filled shell there needn't hold in HSE06.", "The remaining notes are on the crystal's structure and ground state.", "The ground state's moments on plutonium are the spins alone, without the orbital moments that spin–orbit coupling brings. The real moments on plutonium, and their order, may be quite different, or they may vanish.", "The magnetic order is undecided, since the lowest states are too close to rank with confidence."]}, "run_times": {"this_property": ["HSE06 single point with band energies, 2 runs (16 atoms, 18 k-points, bands at 4 k-points, spin-polarised): 7.5 to 8.4 min each on 16 vCPUs (Intel Xeon).", "PBEsol+U single point, 2 runs (16 atoms, 9 k-points, spin-polarised): 21 to 62 s each on 4 vCPUs (Intel Xeon).", "PBEsol+U search for the lowest filling of the orbitals (16 atoms, 9 k-points, spin-polarised, light settings): 2.0 min on 4 vCPUs (Intel Xeon).", "Together these used 4.5 vCPU-hours."]}}